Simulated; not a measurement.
{"formula": "Ag2BiF6", "space_group": "C2/m", "property": "magnetic ground state among collinear orders", "method": {"name": "r²SCAN", "program": "dft", "known_error": "On insulators without a U in our tests, it told rightly whether a magnet has a net moment or is an antiferromagnet in 124 of 135, missed measured ordered moments by 0.4 μB on average, and gave an order to 9 of 22 that really have none. Its competing phases and elements may have used any of our builds. Put on one zero, their energies agreed within 0.13 meV per atom in nine of ten, but about one magnetic run in fifty ended in another state."}, "notes": ["The moments are spins alone, and a site's is that within a sphere whose radius is about 0.4 of its atom's shortest bond.", "A label such as F1 counts that element's sites, in the structure's order.", "The values with spin–orbit coupling rest on a further run, with no atom moved and the spins started along c. All the others leave it out."], "caution": "Some of these results are doubtful; see the notes after them.", "structure": {"cell": {"a": 12.197, "b": 4.108, "c": 7.295, "beta": 125.22}, "sites": [["Ag", "4i", 0.1752, 0, 0.6228], ["Bi", "2a", 0, 0, 0], ["F", "4i", 0.0265, 0, 0.7049], ["F", "4i", 0.2109, 0, 0.3397], ["F", "4i", 0.3804, 0, 0.9551]], "relaxed_in": "r²SCAN", "starting_structure": "a calculated one from the Alexandria database"}, "values": {"magnetic_order": "ferromagnetic", "kind_of_order_is_decided_in_this_method": false, "net_moment_μB_per_formula_unit": 1.0, "magnetisation_T": 0.078, "site_moments_μB": {"Ag": 0.32, "F1": 0.1, "F3": 0.04}, "with_spin_orbit": {"sizes_of_spin_moments_μB": {"Ag": 0.31}, "net_spin_moment_μB_per_formula_unit": 0.97}, "without_it_on_the_same_k_points": {"sizes_of_spin_moments_μB": {"Ag": 0.32}, "net_spin_moment_μB_per_formula_unit": 1.0}, "list_of_orders": [{"order": "spins opposed in none of the Ag–Ag pairs at 3.55 Å, none at 3.81 Å, all at 5.12 Å and all at 6.54 Å", "energy_meV_per_magnetic_atom": -0.1}, {"order": "parallel spins", "energy_meV_per_magnetic_atom": 0}, {"order": "spins opposed in none of the Ag–Ag pairs at 3.55 Å, half at 3.81 Å, half at 5.12 Å and none at 6.54 Å", "energy_meV_per_magnetic_atom": 0.6}, {"order": "spins opposed in none of the Ag–Ag pairs at 3.55 Å, half at 3.81 Å, half at 5.12 Å and all at 6.54 Å", "energy_meV_per_magnetic_atom": 1.1}, {"order": "spins opposed in all of the Ag–Ag pairs at 3.55 Å, none at 3.81 Å, all at 5.12 Å and none at 6.54 Å", "energy_meV_per_magnetic_atom": 76}]}, "ground_state": {"method": "r²SCAN", "program": "dft", "energy_above_hull_meV_per_atom": 70}, "notes_on_the_results": {"notes": ["By their coarse meshes of k-points, the list's energies can be several meV off.", "In a separate calculation of its elastic constants at 0 K, a strain lowered the structure's energy, so it came out mechanically unstable. These values are for it undistorted.", "The magnetic order is undecided, since the lowest states are too close to rank with confidence. One of them has opposed spins and no net moment, and the values are for another.", "No state is clearly lower than this one, of those found from 14 collinear starts. The list's distances and energies, per Ag, are from rougher runs with fewer k-points, on the structure relaxed from parallel spins. With the full k-points, and relaxed only where that promised a gain, the best other state lies 0.1 meV per Ag lower. That is so slight that parallel spins are shown by convention. The gap depends on the order: in r²SCAN and on the same k-points, another state, with opposed spins and no net moment, has a gap that is 0.11 eV wider. The list leaves out further states, from +1.2 up. In the list, the state at +76 is a metal.", "Without a U, the gap in r²SCAN of a compound with moments on an open d shell can be several times too narrow."]}}